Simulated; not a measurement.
{"formula": "Ca4Ni3C5", "space_group": "C2/m", "property": "orbital make-up of the electronic states", "method": {"name": "r²SCAN, with Löwdin's projections of the states", "program": "our DFT code", "known_error": "In our tests on 61 crystals, our DFT code and VASP agreed within 0.05 eV on a centre and 1 point on a share nine times in ten, but another choice of orbitals often changes a share by 10 to 60% of itself, and typically moves a centre by 0.1 eV, or by 0.3 for an early metal's d and 0.7 for a metal's p."}, "notes": ["Our DFT code projects the states on free atoms' orbitals, made orthogonal by Löwdin's method, and our own script averages over energy, so counts and shares are approximate.", "A shell's centre is the mean energy of the middle 80% of its filled states, over all its element's atoms, and its marks are the means around their 10% and 90% points. Its count includes its share of the bonds, so a formally empty shell has one too.", "Energies are from the Fermi level, and states are counted down to −12 eV, or −17 for C 2p. A shell may have gaps between its marks, so its centre is a mean and needn't be a level. Weight in a distant band can pull a mark far out, and the centre too.", "Densities of states are of both spins, and are converged to about 5%, except beside narrow peaks and in dips. Those at the Fermi level are averaged over about 0.1 eV, so beside a steep edge they take in its tail.", "The rest of the states lies in shells that aren't named, such as most elements' outer s, or in no orbital, as between the atoms. Most metals' empty p shells aren't projected on, so their neighbours' counts and shares take in part of that weight.", "The empty d shell of Ca is projected on for the shares, and not for the counts.", "The d shell of Ca is wide enough to take in part of the neighbours' states, so its weight at the Fermi level can be too high."], "values": {"filled_shells": {"Ni 3d": {"electrons_per_atom": 8.8, "centre_eV": -2.16, "lower_mark_eV": -4.2, "upper_mark_eV": -1.1}, "C 2p": {"electrons_per_atom": 3.5, "centre_eV": -4.85, "lower_mark_eV": -8.9, "upper_mark_eV": -1.9}}, "states_at_the_fermi_level_per_eV_per_atom": 0.2, "mean_states_per_eV_per_atom_in_ranges_from_the_fermi_level": {"−1.5 to 0 eV": 0.46, "−0.3 to 0 eV": 0.16, "0 to 0.3 eV": 0.16, "0 to 1.5 eV": 0.39}, "shares_at_the_fermi_level_percent": {"Ni 3d": 29, "Ca 3d": 29, "C 2p": 25, "the rest": 17}, "states_at_the_fermi_level_per_eV_per_atom_of_its_element": {"Ca 3d": 0.18, "Ni 3d": 0.24, "C 2p": 0.12}}, "structure": {"cell": {"a": 11.048, "b": 3.744, "c": 9.745, "beta": 112.55}, "sites": [["Ca", "4i", 0.1001, 0, 0.3983], ["Ca", "4i", 0.2556, 0, 0.8368], ["Ni", "2a", 0, 0, 0], ["Ni", "4i", 0.4589, 0, 0.163], ["C", "2b", 0, 0.5, 0], ["C", "4i", 0.3277, 0, 0.3889], ["C", "4i", 0.3983, 0, 0.3094]], "relaxed_in": "r²SCAN", "starting_structure": "a calculated one from the Materials Project"}, "ground_state": {"method": "r²SCAN", "program": "our DFT code", "energy_above_hull_meV_per_atom": 0, "magnetic_order": "none"}, "notes_on_the_results": {"notes": ["Within 1.5 eV of the Fermi level the density of states, per eV and atom and averaged over about 0.1 eV, is highest (1.14) at −1.15 eV. It stays above half of that from −2.73 to −1.02 eV. Within 1.5 eV of the Fermi level it is lowest (0.11) at −0.30 eV."]}, "run_times": {"this_property": ["Our DFT code, r²SCAN single point with density of states, 2 runs (12 atoms, 10×10×10 k-mesh, 19×19×19 k-mesh for the density of states): 67 s to 3.5 min each on 16 vCPUs.", "Of these, the runs added for the analysis of the shells used 18 vCPU-minutes.", "Of these, the runs added for the analysis of the Fermi level used 56 vCPU-minutes."]}}